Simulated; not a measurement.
{"series": "Core levels of the products of the adsorption of the chlorosilanes on AlN(0001), with three F for every four top Al atoms", "what_changes": "the number of Cl", "about": "These values are gathered from the members' own records, and the series may have further members that aren't given here. A pair of members is compared in the methods that have both. The methods disagree on it if two put it in opposite orders, each by more than any stated margin, and it's otherwise too close to tell if one is within that margin. Signs are counted likewise. A percentage is null where the mean size is within the margin. Agreement between methods doesn't show that they're right.", "quantities": [{"quantity": "Si 2p3/2 binding energy from the clean face's vacuum level, in eV", "methods_and_checks": ["Plane-wave PAW DFT in VASP 6.6.1, as the difference of total energies with and without a core hole, corrected on a surface for the hole's periodic images. Each functional takes the same structure, which r²SCAN+rVV10 in our DFT code relaxed, mostly from a learned potential's proposal. Each element's binding energies are tied to one measured line, so the functionals' agreement on their size shows little, and it's their changes between members that test them. The runs have a frozen core, and on our test molecules r²SCAN's 2p shifts of Al, Si, P and S were on average 6 to 7% larger than all-electron PySCF's, by up to 0.6 eV, and some metals' were off by as large a share or more. A small shift whose initial- and final-state parts nearly cancel can be off by a larger one. A member with unlike atoms of an element gives the sort that its note names. Unless the quantity names an element, that atom can be of another element from one member to the next, as the one that binds comes first. Outside metals each face has its own zero, its vacuum level, so a change of binding energy between faces includes that of their potentials, and spectra wouldn't show it as it stands. Members can differ in their site and coverage, and their own records have the known errors."], "members": [{"member": "SiH2Cl2", "note": "2p3/2 of Si in ClH2Si, bonded to 2 H and Cl, and to F of the surface; its own record has a doubt; its sort is unchecked against measurements", "r²SCAN": 109.82, "HSE06": 109.92, "PBEsol": 109.63}, {"member": "SiCl4", "note": "2p3/2 of Si in Cl3Si, bonded to 3 Cl, and to F of the surface; its own record has a doubt; its sort is unchecked against measurements", "r²SCAN": 110.97, "HSE06": 111.07, "PBEsol": 110.67}], "agreement": {"margin": 0.1, "all methods": {"on_each_member's_sign": {"agree": 2, "disagree": 0}, "on_each_pair's_order": {"agree": 1, "disagree": 0}}, "HSE06 against r²SCAN": {"on_each_member's_sign": {"agree": 2, "disagree": 0}, "on_each_pair's_order": {"agree": 1, "disagree": 0}, "mean_difference": 0.1, "mean_absolute_difference_as_percent_of_the_mean_size": 0.1, "mean_absolute_difference_in_changes_between_members_as_percent_of_their_mean_size": 0.0}, "PBEsol against r²SCAN": {"on_each_member's_sign": {"agree": 2, "disagree": 0}, "on_each_pair's_order": {"agree": 1, "disagree": 0}, "mean_difference": -0.245, "mean_absolute_difference_as_percent_of_the_mean_size": 0.2, "mean_absolute_difference_in_changes_between_members_as_percent_of_their_mean_size": 9.6}}}, {"quantity": "shift of the named atom's line from the free molecule's, in eV", "methods_and_checks": ["Plane-wave PAW DFT in VASP 6.6.1, as the difference of total energies with and without a core hole, corrected on a surface for the hole's periodic images. Each functional takes the same structure, which r²SCAN+rVV10 in our DFT code relaxed, mostly from a learned potential's proposal. Each element's binding energies are tied to one measured line, so the functionals' agreement on their size shows little, and it's their changes between members that test them. The runs have a frozen core, and on our test molecules r²SCAN's 2p shifts of Al, Si, P and S were on average 6 to 7% larger than all-electron PySCF's, by up to 0.6 eV, and some metals' were off by as large a share or more. A small shift whose initial- and final-state parts nearly cancel can be off by a larger one. A member with unlike atoms of an element gives the sort that its note names. Unless the quantity names an element, that atom can be of another element from one member to the next, as the one that binds comes first. Outside metals each face has its own zero, its vacuum level, so a change of binding energy between faces includes that of their potentials, and spectra wouldn't show it as it stands. Members can differ in their site and coverage, and their own records have the known errors."], "members": [{"member": "SiH2Cl2", "note": "2p3/2 of Si in ClH2Si, bonded to 2 H and Cl, and to F of the surface; counted from free SiH2Cl2's Si bonded to 2 H and 2 Cl; its own record has a doubt; its sort is unchecked against measurements", "r²SCAN": 0.97, "HSE06": 1.03, "PBEsol": 0.89}, {"member": "SiCl4", "note": "2p3/2 of Si in Cl3Si, bonded to 3 Cl, and to F of the surface; counted from free SiCl4's Si bonded to 4 Cl; its own record has a doubt; its sort is unchecked against measurements", "r²SCAN": 0.77, "HSE06": 0.79, "PBEsol": 0.69}], "agreement": {"margin": 0.1, "all methods": {"on_each_member's_sign": {"agree": 2, "disagree": 0}, "on_each_pair's_order": {"agree": 1, "disagree": 0}}, "HSE06 against r²SCAN": {"on_each_member's_sign": {"agree": 2, "disagree": 0}, "on_each_pair's_order": {"agree": 1, "disagree": 0}, "mean_difference": 0.04, "mean_absolute_difference_as_percent_of_the_mean_size": 4.6, "mean_absolute_difference_in_changes_between_members_as_percent_of_their_mean_size": 20.0}, "PBEsol against r²SCAN": {"on_each_member's_sign": {"agree": 2, "disagree": 0}, "on_each_pair's_order": {"agree": 1, "disagree": 0}, "mean_difference": -0.08, "mean_absolute_difference_as_percent_of_the_mean_size": 9.2, "mean_absolute_difference_in_changes_between_members_as_percent_of_their_mean_size": 0.0}}}, {"quantity": "Cl 2p3/2 binding energy from the clean face's vacuum level, in eV", "methods_and_checks": ["Plane-wave PAW DFT in VASP 6.6.1, as the difference of total energies with and without a core hole, corrected on a surface for the hole's periodic images. Each functional takes the same structure, which r²SCAN+rVV10 in our DFT code relaxed, mostly from a learned potential's proposal. Each element's binding energies are tied to one measured line, so the functionals' agreement on their size shows little, and it's their changes between members that test them. The runs have a frozen core, and on our test molecules r²SCAN's 2p shifts of Al, Si, P and S were on average 6 to 7% larger than all-electron PySCF's, by up to 0.6 eV, and some metals' were off by as large a share or more. A small shift whose initial- and final-state parts nearly cancel can be off by a larger one. A member with unlike atoms of an element gives the sort that its note names. Unless the quantity names an element, that atom can be of another element from one member to the next, as the one that binds comes first. Outside metals each face has its own zero, its vacuum level, so a change of binding energy between faces includes that of their potentials, and spectra wouldn't show it as it stands. Members can differ in their site and coverage, and their own records have the known errors."], "members": [{"member": "SiH2Cl2", "note": "2p3/2 of Cl, bonded to Al of the surface; its own record has a doubt; its sort is unchecked against measurements", "r²SCAN": 204.3, "HSE06": 204.32, "PBEsol": 204.35}, {"member": "SiCl4", "note": "2p3/2 of Cl, bonded to Al of the surface; its own record has a doubt; its sort is unchecked against measurements", "r²SCAN": 205.64, "HSE06": 205.65, "PBEsol": 205.62}], "agreement": {"margin": 0.1, "all methods": {"on_each_member's_sign": {"agree": 2, "disagree": 0}, "on_each_pair's_order": {"agree": 1, "disagree": 0}}, "HSE06 against r²SCAN": {"on_each_member's_sign": {"agree": 2, "disagree": 0}, "on_each_pair's_order": {"agree": 1, "disagree": 0}, "mean_difference": 0.015, "mean_absolute_difference_as_percent_of_the_mean_size": 0.0, "mean_absolute_difference_in_changes_between_members_as_percent_of_their_mean_size": 0.7}, "PBEsol against r²SCAN": {"on_each_member's_sign": {"agree": 2, "disagree": 0}, "on_each_pair's_order": {"agree": 1, "disagree": 0}, "mean_difference": 0.015, "mean_absolute_difference_as_percent_of_the_mean_size": 0.0, "mean_absolute_difference_in_changes_between_members_as_percent_of_their_mean_size": 5.2}}}, {"quantity": "shift from the substrate's own line, of a surface atom that the species has changed, in eV", "methods_and_checks": ["Plane-wave PAW DFT in VASP 6.6.1, as the difference of total energies with and without a core hole, corrected on a surface for the hole's periodic images. Each functional takes the same structure, which r²SCAN+rVV10 in our DFT code relaxed, mostly from a learned potential's proposal. Each element's binding energies are tied to one measured line, so the functionals' agreement on their size shows little, and it's their changes between members that test them. The runs have a frozen core, and on our test molecules r²SCAN's 2p shifts of Al, Si, P and S were on average 6 to 7% larger than all-electron PySCF's, by up to 0.6 eV, and some metals' were off by as large a share or more. A small shift whose initial- and final-state parts nearly cancel can be off by a larger one. A member with unlike atoms of an element gives the sort that its note names. Unless the quantity names an element, that atom can be of another element from one member to the next, as the one that binds comes first. Outside metals each face has its own zero, its vacuum level, so a change of binding energy between faces includes that of their potentials, and spectra wouldn't show it as it stands. Members can differ in their site and coverage, and their own records have the known errors."], "members": [{"member": "SiH2Cl2", "note": "2p3/2 of surface Al bonded to 3 N, and to Cl of the species; the mean of 1 at -0.19 and 1 at 0.49 in r²SCAN; its own record has a doubt; its sort is unchecked against measurements. Its polar slab has a field that, by a PBEsol test of one ending, lowers the top's lines against the substrate's own by roughly 0.55 eV, which can be most of a shift.", "r²SCAN": 0.15, "HSE06": 0.16, "PBEsol": 0.14}, {"member": "SiCl4", "note": "2p3/2 of surface Al bonded to 3 N, and to Cl of the species; its own record has a doubt; its sort is unchecked against measurements. Its polar slab has a field that, by a PBEsol test of one ending, lowers the top's lines against the substrate's own by roughly 0.55 eV, which can be most of a shift.", "r²SCAN": 0.59, "HSE06": 0.6, "PBEsol": 0.55}], "agreement": {"margin": 0.1, "all methods": {"on_each_member's_sign": {"agree": 2, "disagree": 0}, "on_each_pair's_order": {"agree": 1, "disagree": 0}}, "HSE06 against r²SCAN": {"on_each_member's_sign": {"agree": 2, "disagree": 0}, "on_each_pair's_order": {"agree": 1, "disagree": 0}, "mean_difference": 0.01, "mean_absolute_difference_as_percent_of_the_mean_size": 2.7, "mean_absolute_difference_in_changes_between_members_as_percent_of_their_mean_size": 0.0}, "PBEsol against r²SCAN": {"on_each_member's_sign": {"agree": 2, "disagree": 0}, "on_each_pair's_order": {"agree": 1, "disagree": 0}, "mean_difference": -0.025, "mean_absolute_difference_as_percent_of_the_mean_size": 6.8, "mean_absolute_difference_in_changes_between_members_as_percent_of_their_mean_size": 6.8}}}]}